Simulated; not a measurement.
{"material": "HfO2 with uncompensated vacancies on 1.56% of the O sites, as a (111) film at +2% biaxial strain", "wanted": "its permittivity, stiffness and piezoelectric constants", "series": ["HfO2 with n uncompensated anion vacancies, in a cell of 32 formula units, as a (111) film at +2% strain: the number n changes", "Fluorite oxides with 1 uncompensated anion vacancy, in a cell of 32 formula units, as a (111) film at +2% strain: the host changes", "HfO2 with 1 uncompensated anion vacancy, in a cell of 32 formula units, as a (111) film: the strain changes"], "method": "Plane-wave PAW DFT in our DFT code, at 0 K, in a neutral periodic cell of 32 formula units, Hf32O63, with a smooth cutoff centred at 570 eV (510 in HSE06). Structures were searched with the learned potential PET-MAD, and relaxed on the forces of r²SCAN+rVV10. Vacancies and guest anions are on the lowest sites that a search of each stress-free phase found. The search for the tetragonal phase leans against forms in which Hf and Zr lose their eighth bond, so such a form can lie lower. The film is a bulk cell with no surfaces, whose plane is held at this strain from the same composition's stress-free polar phase (positive is tensile). It can stretch and shear out of that plane. The other phases are clamped to that plane, each in the lowest of the orientations that fit it best. One that wasn't found may last in an orientation that fits less well. Values in r²SCAN, PBEsol and LDA are each relaxed again in that functional, on its own lattice. Gaps are between the last filled and the first empty level on four k-points that include Γ, after a search for lower electronic states, and HSE06's are on the r²SCAN+rVV10 structures. Optical permittivities and Born charges are by perturbation theory, on k-points that our DFT code refines. The ions' harmonic response, the stiffness and the Berry phases are by finite differences on the k-point (¼, ¼, ¼).", "definitions": "Permittivities are relative and at fixed strain, stiffnesses are at fixed field, and piezoelectric constants are the proper ones. All are those of one domain, with no part from moving walls, hopping defects or a change of phase. Axes 1, 2 and 3 are x, y and z, which lie along or near each cell's a, b and c. In the polar phase a is the long axis, and c points along the polarisation as counted from the fluorite structure. The tetragonal phase has a cell like the fluorite's, and its fourfold axis is that of its largest shift, which is usually a. d33f is along the normal of the film, with the plane across it clamped. A mean is a third of the trace. Stiffnesses are the slopes of the stress in the strained state, and C13 is that of σ3. The effective polar frequency is that at which one vibration with all the Born charges' strength would give the ions' part of the permittivity. The shifts are means along axis 3, for a field or a strain along it, and linearity is tested only there. Coordinations are Hoppe's effective ones.", "known_errors": ["Mean errors of r²SCAN+rVV10 against measurements at room temperature, with marks that were set beforehand: monoclinic and polar fluorites' static permittivity, 17% on 4 values (mark 25%); bulk yttria-stabilised zirconia's static permittivity, 21% on 4 values (mark 20%) and 44% on 1 change with doping, which misses; doped tetragonal and cubic films' static permittivity, 41% on 6 values (mark 25%), which misses; yttria-stabilised zirconia's optical permittivity, 9% on 1 value (mark 10%).", "For HfO2 and its alloys alone, the sizes were off by these amounts: static permittivity −31 to +145% (8 values).", "For ZrO2 and its alloys alone, the sizes were off by these amounts: static permittivity −11 to +27% (6 values); optical permittivity +9% (1 value).", "Laboratories differ by up to about half on these permittivities. Stiffnesses, piezoelectric constants, strained films and uncompensated vacancies weren't checked against measurements.", "Against denser k-meshes, in one or two doped cells, the semilocal permittivities, stiffnesses and e33 moved by 0.2% at most, and the shears' e by under 2%, but the one k-point splits tetragonal HfO2's two equal principal values by up to 6%.", "In 16 polar cells VASP, along our DFT code's patterns of shifts, differed on average by 2.9% in the ions' part of ε33, 3.7% in e33 and 0.6% in C33.", "In 3 doped hafnias, the standard deviation between two or three quasi-random arrangements was 0 to 2% in the monoclinic phase's mean static permittivity, 1 to 5% in the polar one's, 18 to 39% in the tetragonal one's and 7 to 43% in e33.", "In 5 doped zirconias, the standard deviation between two or three quasi-random arrangements was 0 to 1% in the monoclinic phase's mean static permittivity, 1 to 10% in the polar one's, 2 to 7% in the tetragonal one's and 3 to 32% in e33."], "doubts": ["Some of these results are doubtful; see the notes after them."], "phases": {"polar orthorhombic (Pca2₁)": {"mean_static_permittivity": {"r²SCAN+rVV10": 23.2, "r²SCAN": 24.2, "PBEsol": 24.7, "LDA": 23.2}, "static_permittivity_normal_to_the_film": {"r²SCAN+rVV10": 21.6, "r²SCAN": 22.3, "PBEsol": 23.0, "LDA": 21.8}, "static_permittivity_11_22_33": {"r²SCAN+rVV10": [20.0, 25.3, 24.2], "r²SCAN": [20.4, 26.5, 25.6], "PBEsol": [21.4, 27.4, 25.3], "LDA": [20.4, 25.7, 23.4]}, "mean_optical_permittivity": {"r²SCAN+rVV10": 4.89, "r²SCAN": 4.86, "PBEsol": 5.32, "LDA": 5.36}, "e33_C_per_m2": {"r²SCAN+rVV10": -1.51, "r²SCAN": -1.54, "PBEsol": -1.45, "LDA": -1.47}, "e31_C_per_m2": {"r²SCAN+rVV10": -2.28, "r²SCAN": -2.8, "PBEsol": -2.21, "LDA": -1.72}, "e32_C_per_m2": {"r²SCAN+rVV10": -1.61, "r²SCAN": -1.73, "PBEsol": -1.57, "LDA": -1.44}, "e15_C_per_m2": {"r²SCAN+rVV10": -0.4, "r²SCAN": -0.5, "PBEsol": -0.39, "LDA": -0.27}, "e24_C_per_m2": {"r²SCAN+rVV10": 0.63, "r²SCAN": 0.6, "PBEsol": 0.68, "LDA": 0.73}, "d33f_pm_per_V": {"r²SCAN+rVV10": -0.85, "r²SCAN": -1.02, "PBEsol": -0.72, "LDA": -0.47}, "C11_C22_C33_GPa": {"r²SCAN+rVV10": [334, 392, 382], "r²SCAN": [295, 386, 380], "PBEsol": [321, 373, 364], "LDA": [370, 394, 380]}, "C23_C13_C12_GPa": {"r²SCAN+rVV10": [116, 87, 119], "r²SCAN": [113, 72, 103], "PBEsol": [114, 88, 117], "LDA": [124, 108, 139]}, "C44_C55_C66_GPa": {"r²SCAN+rVV10": [92, 79, 124], "r²SCAN": [89, 69, 117], "PBEsol": [85, 73, 117], "LDA": [90, 85, 128]}, "gap_eV": {"r²SCAN+rVV10": 1.99, "r²SCAN": 1.98, "PBEsol": 1.63, "LDA": 1.57, "HSE06": 2.64}, "lattice_constants_A": {"r²SCAN+rVV10": [5.276, 5.06, 5.07], "r²SCAN": [5.292, 5.073, 5.084], "PBEsol": [5.272, 5.059, 5.066], "LDA": [5.225, 5.019, 5.022]}, "what_explains_them_in_r²SCAN+rVV10": {"angles_deg": [91.4, 91.4, 91.3], "volume_per_cation_site_A3": 33.81, "density_g_per_cm3": 10.314, "by_element": {"Hf": {"coordination": 6.6, "bond_A": 2.14, "bader_charge_e": 2.7, "mean_born_charge_e": 5.17, "shift_against_O_pm_per_MV_per_cm": 0.79, "shift_against_O_pm_per_percent_of_strain": -1.1}, "O": {"coordination": 3.4, "bond_A": 2.14, "bader_charge_e": -1.37, "mean_born_charge_e": -2.62}}, "mean_stress_in_the_plane_GPa": 6.9, "anions'_mean_polar_shift_A": 0.274, "vacancies'_and_guest_anions'_sites": [{"what": "anion vacancy", "bonded_sites": ["Hf", "Hf", "Hf", "Hf"]}], "effective_polar_frequency_per_cm": 291, "ions'_part_of_the_permittivity_33": {"linear": 19.4, "between fields of ±1 MV/cm": 19.4}, "with_the_ions_clamped": {"e33_C_per_m2": 0.61, "C33_GPa": 430}, "ions'_part_of_e33_C_per_m2": {"linear": -2.12, "between strains of ±0.5%": -2.12}}}, "tetragonal (P4₂/nmc)": {"orientation": "It has its fourfold axis at about 55° to the film's normal.", "mean_static_permittivity": {"r²SCAN+rVV10": 32.9, "r²SCAN": 34.6, "PBEsol": 34.0, "LDA": 32.5}, "static_permittivity_normal_to_the_film": {"r²SCAN+rVV10": 26.2, "r²SCAN": 26.8, "PBEsol": 27.1, "LDA": 26.1}, "static_permittivity's_principal_values": {"r²SCAN+rVV10": [17.4, 30.5, 51.0], "r²SCAN": [17.4, 30.2, 56.0], "PBEsol": [18.5, 31.1, 52.4], "LDA": [18.3, 31.2, 48.2]}, "mean_optical_permittivity": {"r²SCAN+rVV10": 4.84, "r²SCAN": 4.81, "PBEsol": 5.26, "LDA": 5.3}, "gap_eV": {"r²SCAN+rVV10": 1.93, "r²SCAN": 1.96, "PBEsol": 1.59, "LDA": 1.5, "HSE06": 2.58}, "lattice_constants_A": {"r²SCAN+rVV10": [5.202, 5.078, 5.072], "r²SCAN": [5.222, 5.088, 5.086], "PBEsol": [5.193, 5.076, 5.072], "LDA": [5.14, 5.037, 5.029]}, "share_of_Hf_and_Zr_with_eight_bonds_of_those_that_vacancies_allow": {"r²SCAN+rVV10": 0.25, "r²SCAN": 0.21, "PBEsol": 0.21, "LDA": 0.29}, "what_explains_them_in_r²SCAN+rVV10": {"angles_deg": [91.2, 92.2, 92.0], "volume_per_cation_site_A3": 33.44, "density_g_per_cm3": 10.428, "by_element": {"Hf": {"coordination": 6.4, "bond_A": 2.127, "bader_charge_e": 2.69, "mean_born_charge_e": 5.15, "shift_against_O_pm_per_MV_per_cm": 1.74}, "O": {"coordination": 3.3, "bond_A": 2.128, "bader_charge_e": -1.37, "mean_born_charge_e": -2.62}}, "mean_stress_in_the_plane_GPa": 0.8, "anions'_mean_tetragonal_shift_along_a_b_c_A": [0.31, 0.01, 0.01], "vacancies'_and_guest_anions'_sites": [{"what": "anion vacancy", "bonded_sites": ["Hf", "Hf", "Hf", "Hf"]}], "effective_polar_frequency_per_cm": 234, "ions'_part_of_the_permittivity_33": {"linear": 39.5, "between fields of ±1 MV/cm": 41.0}}}, "monoclinic (P2₁/c)": {"orientation": "It has its long axis (when stress-free) at about 55° to the film's normal, its twofold axis at about 55° to the film's normal and the normal within its obtuse angle.", "mean_static_permittivity": {"r²SCAN+rVV10": 18.5, "r²SCAN": 18.8, "PBEsol": 19.4, "LDA": 18.6}, "static_permittivity_normal_to_the_film": {"r²SCAN+rVV10": 19.3, "r²SCAN": 19.7, "PBEsol": 20.2, "LDA": 19.3}, "static_permittivity's_principal_values": {"r²SCAN+rVV10": [15.4, 19.7, 20.3], "r²SCAN": [15.4, 20.2, 20.8], "PBEsol": [15.8, 20.8, 21.5], "LDA": [15.4, 19.8, 20.6]}, "mean_optical_permittivity": {"r²SCAN+rVV10": 4.88, "r²SCAN": 4.85, "PBEsol": 5.3, "LDA": 5.34}, "gap_eV": {"r²SCAN+rVV10": 2.12, "r²SCAN": 2.09, "PBEsol": 1.67, "LDA": 1.6, "HSE06": 2.79}, "lattice_constants_A": {"r²SCAN+rVV10": [5.084, 5.301, 4.929], "r²SCAN": [5.106, 5.31, 4.942], "PBEsol": [5.084, 5.303, 4.922], "LDA": [5.034, 5.263, 4.88]}, "what_explains_them_in_r²SCAN+rVV10": {"angles_deg": [90.2, 95.4, 90.7], "volume_per_cation_site_A3": 33.06, "density_g_per_cm3": 10.548, "by_element": {"Hf": {"coordination": 6.6, "bond_A": 2.123, "bader_charge_e": 2.68, "mean_born_charge_e": 5.12, "shift_against_O_pm_per_MV_per_cm": 0.52}, "O": {"coordination": 3.4, "bond_A": 2.12, "bader_charge_e": -1.36, "mean_born_charge_e": -2.6}}, "mean_stress_in_the_plane_GPa": -2.4, "vacancies'_and_guest_anions'_sites": [{"what": "anion vacancy", "bonded_sites": ["Hf", "Hf", "Hf", "Hf"]}], "effective_polar_frequency_per_cm": 342, "ions'_part_of_the_permittivity_33": {"linear": 14.7, "between fields of ±1 MV/cm": 14.7}}}}, "changes": {"from": "HfO2 with uncompensated vacancies on 1.56% of the O sites, as a (111) film at 0% biaxial strain", "the polar phase's static permittivity normal to the film": {"r²SCAN+rVV10": 0.5, "r²SCAN": 0.5, "PBEsol": 0.5, "LDA": 0.5, "methods_agree_on_the_sign": "yes"}, "the polar phase's e33, in C/m²": {"r²SCAN+rVV10": 0.0, "r²SCAN": -0.17, "PBEsol": -0.01, "LDA": 0.12, "methods_agree_on_the_sign": "no"}, "the polar phase's d33 with its plane clamped, in pm/V": {"r²SCAN+rVV10": 0.79, "r²SCAN": 0.75, "PBEsol": 0.88, "LDA": 0.89, "methods_agree_on_the_sign": "yes"}, "the tetragonal phase's static permittivity normal to the film, with its fourfold axis at about 55° to the film's normal": {"r²SCAN+rVV10": -65.3, "r²SCAN": -126.5, "PBEsol": -72.6, "LDA": -35.8, "methods_agree_on_the_sign": "yes"}}, "r²SCAN+rVV10_structure_of_the_polar_phase": {"cell_A": [[10.551, -0.116, -0.133], [-0.118, 10.118, -0.133], [-0.118, -0.116, 10.138]], "fractional_positions": {"Hf": "0.9810 0.9901 0.9983; 0.9824 0.9898 0.5027; 0.0182 0.7548 0.7457; 0.0162 0.7584 0.2481; 0.9834 0.4902 0.0012; 0.9836 0.4888 0.4992; 0.0151 0.2576 0.7487; 0.0151 0.2569 0.2474; 0.7646 0.9924 0.7558; 0.7665 0.9947 0.2513; 0.7352 0.7605 0.0000; 0.7341 0.7582 0.5017; 0.7669 0.4943 0.7507; 0.7669 0.4945 0.2506; 0.7339 0.2591 0.0013; 0.7346 0.2572 0.5010; 0.4829 0.9907 0.0006; 0.4846 0.9901 0.5005; 0.5158 0.7582 0.7476; 0.5159 0.7583 0.2479; 0.4837 0.4908 0.0008; 0.4840 0.4897 0.5000; 0.5162 0.2589 0.7488; 0.5149 0.2583 0.2484; 0.2671 0.9946 0.7494; 0.2664 0.9934 0.2509; 0.2335 0.7581 0.0007; 0.2351 0.7582 0.4996; 0.2677 0.4929 0.7502; 0.2667 0.4939 0.2503; 0.2337 0.2582 0.0006; 0.2341 0.2579 0.4999", "O": "0.8835 0.8575 0.6326; 0.8636 0.8569 0.3753; 0.8847 0.8560 0.1198; 0.9333 0.5951 0.8258; 0.8188 0.5921 0.5718; 0.9346 0.5926 0.3228; 0.8176 0.5923 0.0717; 0.8634 0.3575 0.8745; 0.8853 0.3581 0.6258; 0.8627 0.3572 0.3745; 0.8847 0.3590 0.1258; 0.9330 0.0904 0.8226; 0.8186 0.0917 0.5707; 0.9347 0.0917 0.3239; 0.8180 0.0947 0.0751; 0.6146 0.8948 0.8754; 0.6340 0.8944 0.6247; 0.6146 0.8941 0.3757; 0.6345 0.8957 0.1249; 0.6866 0.6638 0.8180; 0.5688 0.6595 0.5713; 0.6827 0.6597 0.3207; 0.5683 0.6615 0.0697; 0.6149 0.3964 0.8758; 0.6350 0.3946 0.6251; 0.6140 0.3936 0.3758; 0.6340 0.3952 0.1251; 0.6824 0.1611 0.8216; 0.5685 0.1601 0.5718; 0.6824 0.1590 0.3206; 0.5679 0.1606 0.0711; 0.3613 0.8588 0.8745; 0.3854 0.8580 0.6252; 0.3637 0.8575 0.3744; 0.3848 0.8581 0.1253; 0.4356 0.5927 0.8229; 0.3184 0.5920 0.5715; 0.4344 0.5928 0.3230; 0.3182 0.5924 0.0717; 0.3634 0.3575 0.8746; 0.3853 0.3577 0.6251; 0.3628 0.3578 0.3744; 0.3846 0.3583 0.1255; 0.4342 0.0931 0.8231; 0.3180 0.0919 0.5719; 0.4341 0.0930 0.3238; 0.3177 0.0923 0.0721; 0.1082 0.8902 0.8763; 0.1350 0.8937 0.6249; 0.1143 0.8942 0.3763; 0.1346 0.8943 0.1253; 0.1843 0.6583 0.8200; 0.0693 0.6590 0.5686; 0.1830 0.6600 0.3195; 0.0695 0.6589 0.0723; 0.1140 0.3938 0.8754; 0.1347 0.3938 0.6247; 0.1140 0.3933 0.3752; 0.1345 0.3946 0.1248; 0.1819 0.1583 0.8208; 0.0691 0.1591 0.5717; 0.1828 0.1596 0.3195; 0.0672 0.1612 0.0695"}}, "notes_on_the_results": {"doubts": ["In every method the tetragonal cell has distorted with the cell's own period, and only 21 to 29% of the Hf and Zr that could have eight bonds keep them. That can halve its permittivity."]}, "run_times": ["one phase's search with PET-MAD, and its r²SCAN+rVV10 relaxations in our DFT code, 3 runs (96 atoms): 83 to 106 s each on 4 vCPUs (AMD EPYC).", "r²SCAN+rVV10 single points in our DFT code with a vacancy on each distinct site, and relaxations with steps from PET-MAD, 3 runs (95 atoms): 320 to 441 s each on 4 vCPUs (AMD EPYC).", "one phase's r²SCAN+rVV10 relaxations in our DFT code as a clamped film, with starts and steps from PET-MAD, 3 runs (95 atoms): 379 to 2,520 s each on 8 vCPUs (Intel Xeon).", "r²SCAN+rVV10 relaxations and responses to fields and strains, for 3 phases, in our DFT code (95 atoms): 5,105 s on 16 vCPUs (Intel Xeon).", "the phases relaxed again in r²SCAN, in our DFT code, with steps from PET-MAD (95 atoms): 893 s on 8 vCPUs (Intel Xeon).", "r²SCAN relaxations and responses to fields and strains, for 3 phases, in our DFT code (95 atoms): 128 s on one H100.", "the phases relaxed again in PBEsol, in our DFT code, with steps from PET-MAD (95 atoms): 604 s on 8 vCPUs (Intel Xeon).", "PBEsol relaxations and responses to fields and strains, for 3 phases, in our DFT code (95 atoms): 103 s on one H100.", "the phases relaxed again in LDA, in our DFT code, with steps from PET-MAD (95 atoms): 360 s on 8 vCPUs (AMD EPYC 9755).", "LDA relaxations and responses to fields and strains, for 3 phases, in our DFT code (95 atoms): 4,623 s on 16 vCPUs (Intel Xeon).", "HSE06 single points in our DFT code, with a search for lower electronic states (95 atoms): 29 s on one H100."]}